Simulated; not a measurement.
{"formula": "Ir3Si5", "space_group": "P2_1/c", "property": "surface energy and band edges", "of": {"face": "(0 1 0)", "termination": "half a plane of Ir2Si2, with Si at 0.40 Å, 2 Ir at 1.18 Å, Si at 1.29 Å, Si at 1.40 Å, 2 Si at 1.94 Å, 2 Ir at 2.16 Å, Si at 2.63 Å, Si at 2.72 Å, Ir at 2.91 Å, 2 Si at 3.36 Å, 2 Si at 3.69 Å, Ir at 4.14 Å, Si at 4.33 Å, Si at 4.42 Å, 2 Ir at 4.89 Å, 2 Si at 5.11 Å, Si at 5.65 Å, Si at 5.76 Å, 2 Ir at 5.88 Å, Si at 6.65 Å, Ir2Si2 at 7.08 Å and Si at 7.51 Å beneath it as cut"}, "method": {"name": "r²SCAN on a slab, with HSE06 for the band edges that are marked so", "program": "dft", "known_error": "In our tests on ten faces, ionisation energies were on average 0.4 eV off in HSE06 and 0.8 in r²SCAN, and up to 1.1 and 1.7 too low (MgO), and seven faces' affinities 0.3 and 0.4 eV off on average, and up to 0.9 and 1.2; the surface energy is untested."}, "notes": ["The band edges given are the crystal's own.", "Broken Si–Si bonds may be left dangling, and a face that rebonds can have a far lower energy and other band edges.", "The surface stress is rough: in our test on one face of a metal, it went from 0.8 to 1.9 N/m with the mesh and the thickness.", "The cut leaves half of one plane on each side, and a face that ends in a whole plane can have very different values.", "The slab is bare and stoichiometric. A learned potential (PET-OMat) chose its cut and starting positions, from which r²SCAN relaxed it, with its middle held. A reconstruction may have been missed.", "The values leave out spin–orbit coupling.", "The remaining notes are on the crystal's structure and ground state.", "In an intermetallic compound, boride, carbide or silicide of a transition metal, the gap in r²SCAN can be too wide as well as too narrow."], "caution": "Some of these results are doubtful; see the notes after them.", "values": {"surface_energy_J_per_m2": 1.95, "ionisation_energy_eV": 4.83, "electron_affinity_eV": 3.73, "ionisation_energy_hse06_eV": 4.95, "electron_affinity_hse06_eV": 3.45, "work_function_eV": 4.64, "gap_at_face_eV": 0.0, "tensile_surface_stress_averaged_over_directions_N_per_m": 0.8, "outer_atoms_move_out_from_slab_middle_A": {"Ir": -0.16, "Si": -0.26}}, "structure": {"cell": {"a": 6.427, "b": 14.223, "c": 11.563, "beta": 116.51}, "sites": [["Ir", "4e", 0.0491, 0.2475, 0.2557], ["Ir", "4e", 0.0801, 0.5432, 0.2725], ["Ir", "4e", 0.2332, 0.6642, 0.9941], ["Ir", "4e", 0.236, 0.6662, 0.6329], ["Ir", "4e", 0.4283, 0.0983, 0.1111], ["Ir", "4e", 0.4324, 0.0933, 0.6033], ["Si", "4e", 0.0482, 0.1495, 0.0912], ["Si", "4e", 0.0732, 0.1573, 0.4316], ["Si", "4e", 0.1339, 0.1094, 0.6716], ["Si", "4e", 0.1387, 0.1133, 0.8912], ["Si", "4e", 0.2569, 0.5105, 0.924], ["Si", "4e", 0.2587, 0.5123, 0.7052], ["Si", "4e", 0.328, 0.5566, 0.165], ["Si", "4e", 0.3507, 0.5627, 0.5086], ["Si", "4e", 0.3827, 0.7482, 0.8562], ["Si", "4e", 0.4473, 0.2197, 0.3066]], "relaxed_in": "r²SCAN", "starting_structure": "a calculated one from the Materials Project", "slab": {"atoms": 128, "thickness_A": 28.4, "surface_cell": {"a": 6.43, "b": 10.42, "gamma": 83.0}}}, "ground_state": {"method": "r²SCAN", "program": "dft", "energy_above_hull_meV_per_atom": 0, "magnetic_order": "none"}, "notes_on_the_results": {"notes": ["The face has states of its own at the Fermi level. Moments or a larger reconstruction could open a gap and lower the energy.", "The band edges in HSE06 rest on its gap for the crystal, of 1.50 eV. In our tests on eight semiconductors of Ru or Ir, HSE06's gaps were 0.3 eV wider than measured on average, and r²SCAN's were the nearer in six.", "HSE06 was run on a mesh that is coarse for a slab with no gap, so its band edges are less sure.", "The cut breaks 15.0 Ir–Si (2.42 to 2.48 Å) and 3.0 Si–Si (2.60 Å) bonds per nm², besides 9.0 Ir–Ir (2.89 to 2.94 Å) contacts, for the two new faces together.", "Another cut of this face gives 1.83 J/m²."]}, "run_times": {"this_property": ["The learned potential PET-OMat, first guess at the structure, which DFT may not use (64 atoms): 19 s on 4 vCPUs (AMD EPYC).", "The learned potential PET-OMat, screening and relaxations of candidate slabs, 4 runs: from 3.0 min (at most 128 atoms, 1 face) to 9.1 min (at most 128 atoms, 9 faces) on 16 vCPUs, summing to 22 min.", "r²SCAN relaxation in a fixed cell, 11 runs (cell with vacuum): from 42 s (64 atoms, 6 k-points, 5 steps) to 11 min (128 atoms, 24 k-points, 7 steps) on 16 vCPUs (AMD EPYC), summing to 45 min.", "r²SCAN single point, 15 runs: from 31 s (64 atoms, 8 k-points, cell with vacuum) to 13 min (128 atoms, 54 k-points, cell with vacuum) on 16 vCPUs (AMD EPYC), summing to 56 min.", "r²SCAN single point with band energies, 4 runs: from 17 s (64 atoms, 8 k-points, bands at 1 k-point) to 15 min (192 atoms, 24 k-points, bands at 14 k-points, cell with vacuum) on 16 vCPUs (AMD EPYC), summing to 25 min.", "HSE06 single point with band energies (64 atoms, 6 k-points, bands at 3 k-points): 62 s on 32 vCPUs (AMD EPYC).", "HSE06 single point, 2 runs (128 atoms, cell with vacuum): 2.0 h (3 k-points) and 7.3 h (4 k-points) on 32 vCPUs.", "HSE06 single point, 2 runs (64 atoms, 8 k-points, cell with vacuum): 4.8 to 5.4 min each on 16 vCPUs (AMD EPYC).", "Together these used 339 vCPU-hours.", "These runs were for 4 cuts of its faces together."]}}